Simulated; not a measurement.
{"formula": "ThTe3", "space_group": "P2_1/m", "property": "dielectric response", "method": {"name": "r²SCAN perturbation theory for the field, and r²SCAN+rVV10 finite displacements for the vibrations, at 0 K", "program": "dft", "known_error": "In our tests against measurements, in r²SCAN, electronic permittivities of main-group and closed-shell compounds were typically 4% too high (65 crystals), and static ones under 20 were 4% off (85, mostly measured at room temperature)."}, "notes": ["In our tests on crystals that have gaps under 1.5 eV and no Pb or Bi, the electronic permittivity was up to 40% off.", "The indices and the reflectance, at normal incidence, hold well below the gap and above the vibrations, and the polarisability is by Clausius and Mossotti's relation. A single permittivity is a mean over directions, and the single index and the reflectance follow from the mean electronic permittivity. The principal indices are listed lowest first, and the birefringence is their spread.", "Tensors have x along a and y in the plane of a and b, and a Born tensor is that of the atom at its site's listed position, with a row for each direction of the field. An element's sites are numbered in the structure's order.", "The listed frequencies are harmonic, at Γ and transverse, with each degenerate set given once. Stability away from Γ wasn't calculated.", "The values leave out spin–orbit coupling.", "The remaining notes are on the crystal's structure and ground state.", "Without spin–orbit coupling, a narrow gap in r²SCAN+rVV10 of a compound of Sb, Te, Hg or Tl can be too wide as well as too narrow.", "With spin–orbit coupling a gap in r²SCAN+rVV10 is usually too narrow, so it needn't be nearer the real one than the gap without."], "caution": "Some of these results are doubtful; see the notes after them.", "values": {"static_permittivity": 13.1, "electronic_permittivity": 9.73, "ionic_permittivity": 3.37, "refractive_index": 3.12, "principal_refractive_indices": [2.593, 2.946, 3.714], "birefringence": 1.121, "reflectance_below_the_gap": 0.265, "electronic_polarisability_Å3_per_formula_unit": 25.4, "static_permittivity_tensor": [[18.0, 0, -0.01], [0, 13.8, 0], [-0.01, 0, 7.5]], "electronic_permittivity_tensor": [[13.8, 0, -0.07], [0, 8.68, 0], [-0.07, 0, 6.73]], "born_charges_e": [{"site": "Th", "mean": 3.85, "tensor": [[3.57, 0, 0.08], [0, 5.48, 0], [0.06, 0, 2.52]]}, {"site": "Te1", "mean": -0.96, "tensor": [[-0.79, 0, 0.36], [0, -1.56, 0], [-0.64, 0, -0.52]]}, {"site": "Te2", "mean": -0.68, "tensor": [[0.17, 0, -0.4], [0, -1.63, 0], [0.62, 0, -0.57]]}, {"site": "Te3", "mean": -2.22, "tensor": [[-2.94, 0, -0.04], [0, -2.28, 0], [-0.03, 0, -1.43]]}], "infrared_active_frequencies_cm-1": [35, 63, 88, 101, 105, 120, 135, 145, 187], "permittivity_that_each_adds": [0.51, 0.02, 0.01, 0.27, 0.03, 1.66, 0.6, 0.18, 0.08], "other_optical_frequencies_cm-1": [31, 42, 43, 64, 65, 94, 105, 112, 117, 131, 138, 188], "highest_polar_longitudinal_frequency_cm-1": 190}, "structure": {"cell": {"a": 6.216, "b": 4.414, "c": 10.506, "beta": 97.71}, "sites": [["Th", "2e", 0.2148, 0.25, 0.341], ["Te", "2e", 0.0549, 0.25, 0.8314], ["Te", "2e", 0.6137, 0.25, 0.8437], ["Te", "2e", 0.7351, 0.25, 0.4367]], "relaxed_in": "r²SCAN+rVV10", "starting_structure": "a calculated one from the Materials Project"}, "ground_state": {"method": "r²SCAN+rVV10", "program": "dft", "energy_above_hull_meV_per_atom": 0, "magnetic_order": "none"}, "notes_on_the_results": {"notes": ["Light that passes straight through the layers has indices of 2.946 and 3.714, which differ by 0.768. The least direct gap is only 0.78 eV in r²SCAN+rVV10, whose gaps are usually too narrow, so the electronic permittivity and the figures that grow with it may be too large. In our tests r²SCAN's ε∞ was 7% above measurement in GaAs, but 29% in Cu₂O, whose band edge has d states.", "For a field straight across the layers the static permittivity is 7.50. Of the 3.37 that the ions add to the mean permittivity, 1.66 comes from the vibration at 120 cm⁻¹ (kinetic energy 62% Th and 38% Te), 0.60 from that at 135 cm⁻¹ (52% Th and 48% Te) and 0.51 from that at 35 cm⁻¹ (90% Te). The polar vibrations' mean frequency, weighted by what each adds and taken over inverse squares, is 74 cm⁻¹.", "The lowest optical vibration's kinetic energy is 96% Te, and the highest one's 93% Te.", "The structure's symmetry forbids piezoelectricity."]}, "run_times": {"this_property": ["r²SCAN+rVV10 finite-difference Γ-point phonons with their ground state (8 atoms, 144 k-points): 1.9 min on 16 vCPUs (Intel Xeon).", "r²SCAN DFPT permittivity and Born charges with their ground state (8 atoms, 144 k-points, 540-point k-mesh for the density and further k-points of its own for the field's response): 3.0 min on 16 vCPUs (AMD EPYC).", "Together these used 79 vCPU-minutes."]}}